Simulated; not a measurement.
{"formula": "CaY2BiO6", "space_group": "R3", "property": "electric field gradients and quadrupole couplings", "method": {"name": "r²SCAN", "program": "dft", "known_error": "In our tests on 74 crystals, none a known magnet or with a U, 83 quadrupole couplings lay typically 10% from the measured ones, but small ones can be far off, and in four salts with nearly degenerate d orbitals Fe's Mössbauer splittings were mostly 1.6 to 3 times too large."}, "notes": ["The gradients are for atoms at rest. Vzz is the tensor's principal value of largest size. A coupling is the size of eQVzz/h, for the isotope's tabulated quadrupole moment Q (Stone, IAEA, INDC(NDS)-0833, 2021, and for Bi arXiv:2503.19488). A site's number counts its element's sites in the structure's order. The gradients are calculated with harder PAW data than usual, which can change the gradients at elements other than Bi by about a tenth.", "Spin–orbit coupling is left out, which can move the gradients at and beside Bi. In our tests it moved some heavy elements' by next to nothing, and Bi's in Bi₂Se₃ by over half.", "The gradients are those of the magnetic state, whose order, uneven filling of the orbitals or slight distortion can give a site a gradient or an asymmetry that the structure's symmetry forbids. Where it makes a site's atoms differ, the largest is given. An NQR line leaves out the hyperfine field of that order, which would split it.", "The remaining notes are on the crystal's structure and ground state.", "r²SCAN can choose the wrong magnetic order, or give one to a crystal that really has none."], "caution": "The crystal's structure or ground state is in some doubt; see the notes after the results.", "structure": {"cell": {"a": 5.832, "c": 15.132}, "sites": [["Ca", "3a", 0, 0, 0], ["Y", "3a", 0, 0, 0.2194], ["Y", "3a", 0, 0, 0.7198], ["Bi", "3a", 0, 0, 0.5071], ["O", "9b", 0.0399, 0.3679, 0.7813], ["O", "9b", 0.0571, 0.6802, 0.2772]], "relaxed_in": "r²SCAN", "starting_structure": "a calculated one from the Alexandria database"}, "values": {"sites": {"Ca": {"Vzz_1e21_V_per_m2": 1.79, "asymmetry": 0.0, "isotope": "43Ca", "quadrupole_coupling_size_MHz": 1.77, "highest_NQR_line_MHz": 0.379}, "Y1": {"Vzz_1e21_V_per_m2": 6.82, "asymmetry": 0.0}, "Y2": {"Vzz_1e21_V_per_m2": 3.09, "asymmetry": 0.0}, "Bi": {"Vzz_1e21_V_per_m2": -2.85, "asymmetry": 0.0, "Vzz_axis": "along c", "isotope": "209Bi", "quadrupole_coupling_size_MHz": 29.1, "highest_NQR_line_MHz": 4.85}, "O1": {"Vzz_1e21_V_per_m2": 7.1, "asymmetry": 0.02, "isotope": "17O", "quadrupole_coupling_size_MHz": 4.39, "highest_NQR_line_MHz": 1.32}, "O2": {"Vzz_1e21_V_per_m2": 5.91, "asymmetry": 0.21, "isotope": "17O", "quadrupole_coupling_size_MHz": 3.66, "highest_NQR_line_MHz": 1.09}}}, "ground_state": {"method": "r²SCAN", "program": "dft", "energy_above_hull_meV_per_atom": 79, "magnetic_order": "antiferromagnetic", "kind_of_order_is_decided_in_this_method": false}, "notes_on_the_results": {"notes": ["By Löwdin's projections, Bi's p orbital along the axis of Vzz holds 0.57 electrons, and the two across it 0.55 each on average. These counts move charge from anions to cations, so they compare only between sites with like neighbours, and to about 0.03 electron. In our tests an imbalance of under 0.2 electron followed the gradient poorly.", "The remaining notes are on the crystal's structure and ground state.", "The magnetic order is undecided, since the lowest states are too close to rank with confidence.", "The gap depends on the order: in r²SCAN and on the same k-points, another state, with a net moment of 1.0 μB per formula unit, has a gap that is 0.35 eV narrower.", "Where a spin is spread over several atoms, as here, the gap in r²SCAN was typically about half of HSE06's in our tests.", "By the formula's charges, its Bi has a partly filled s shell, so in the real crystal those ions may split into two valences, and have no moments. In our tests the lowest forms of BaBiO₃, SrBiO₃ and BiO₂ had two Bi sites and no moments."]}, "run_times": {"this_property": ["r²SCAN single point with electric field gradients (20 atoms, 196 k-points, spin-polarised, 800 eV cutoff): 60 s on 16 vCPUs (AMD EPYC).", "r²SCAN single point (20 atoms, 196 k-points, spin-polarised): 61 s on 16 vCPUs (AMD EPYC).", "Together these used 32 vCPU-minutes."]}}